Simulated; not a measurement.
{"material": "Ge/GaP₀.₆₂₅Sb₀.₃₇₅ on Ge(110)", "family": "junctions between semiconductors of different families", "design": {"substrate": "Ge", "face": "110", "first": "Ge", "second": "GaP0.625Sb0.375"}, "junction": "Ge/GaP₀.₆₂₅Sb₀.₃₇₅ on Ge(110)", "substrate": "Ge", "face": "110", "method": "VASP 6.6.1. Each layer is strained to the substrate's lattice and relaxed in r²SCAN+rVV10. Its band edges are HSE06's, plus the shift that spin–orbit coupling gives the valence edge in r²SCAN. A superlattice of the two, relaxed in r²SCAN, lines them up. An alloy's conduction edge is the centre of its lowest unfolded valley. In the second layer, high levels have a lower weight in that centre, which falls to nothing between 1.2 and 1.6 eV above the mean energy of the lower half of the valley's weight. In the second layer, the small cell gives only each valley's mean over its equivalent points, which is split as the same strain splits it in the parent crystals, by their HSE06 runs. A parent with no gap, or with no run under this sign of strain, takes a similar crystal's splitting. An alloy's valence edge comes from the centre of its cell's three top levels, split again by the standard three-band formula, with its parents' calculated splitting under this strain and the cell's own strength of spin–orbit coupling.", "check_against_measurements": {"summary": "Against 14 measured junctions between families, the barrier for holes missed by 0.38 eV on average and by up to 0.75. Ten have germanium or its tin alloy as one side, six of them from one laboratory, and all ten steps came out too large in size. Only two join a III–V to a II–VI, and both came out about 0.2 eV too small. The other two, with silicon and copper chloride, came out 0.6 eV too small, and silicon-rich layers were left out of these rules after that was seen. Ten were measured on (001), where the offset depends on the interface's make-up, and all were calculated on (110). Barriers for electrons missed by 0.34 on average, their changes were no better than predicting none, and the gaps weren't scored.", "properties": {"barrier for holes": {"bar": "missed, with values 0.38 eV off on average against a bar of 0.34, though its error in a change is 0.17 where predicting no change has 0.49", "least_change_taken_as_resolved": "0.65 eV"}}, "failed": {"barrier for electrons": "an error in a change of 0.34 eV, against a bar of 0.17 and 0.33 for predicting no change"}}, "limits": "The atoms are at rest and the interfaces abrupt. Each layer is taken as coherent and uniform, whether or not it could be grown so. This method's gaps are mostly too small, by up to about 0.3 eV in cubic III–V compounds, 0.5 in cubic II–VI ones and 0.9 in ZnO, so it can close a narrow gap that is really open. Real interfaces between families mix and dope each other, which is left out. Against the centre of the top levels in cells of 256 atoms, in r²SCAN without spin–orbit coupling, an alloy's valence edge was mostly within 0.04 eV, but up to 0.12 too low in alloys of very unlike anions, whose highest, partly localised level lay up to 0.18 above it. The small cell also mixes the valleys, so the conduction edge can lie 0.3 eV or more above the cell's lowest level, and is then uncertain by about 0.1. The check against measurements was made without the lower weight of high levels or the parents' splitting of the valleys, so it doesn't test those steps.", "definition": "A barrier is the step in energy that a carrier meets in passing from the first layer into the second, as the mean of the superlattice's two interfaces. For electrons it is the second layer's conduction edge less the first's, and for holes the first layer's valence edge less the second's.", "barriers_eV": {"HSE06": {"electrons": 0.327, "holes": 0.348}, "HSE06 with spin–orbit coupling": {"electrons": 0.327, "holes": 0.318}}, "alignment_as_calculated": "of type I, with both carriers in the first layer, though its smaller barrier is near enough to zero for the method's error to change the type", "first_layer": {"material": "Ge", "cell": "four atoms", "unstrained_a_by_Vegards_law_A": 5.65, "mean_strain_in_plane_percent": 0.0, "strain_along_growth_axis_percent": -0.0, "mean_tensile_stress_in_plane_GPa": -0.1, "mean_bond_lengths_A": {"Ge–Ge": 2.447}, "band_gap_eV": {"HSE06": 0.812, "HSE06 with spin–orbit coupling": 0.716}, "HSE06_valleys_above_conduction_edge_eV": {"L": [-0.0, -0.0, 0.0, 0.0], "Γ": [0.09], "Δ": [0.24, 0.24, 0.24], "X": [0.44, 0.44, 0.44]}, "r2SCAN_splitting_of_top_two_valence_bands_eV": 0.0, "structure_before_relaxing": {"cell_A": [[3.995, 0.0, 0.0], [0.0, 5.65, 0.0], [0.0, 0.0, 3.995]], "symbols": ["Ge", "Ge", "Ge", "Ge"], "positions_A": [[0.0, 0.0, 0.999], [0.0, 1.412, 2.996], [1.998, 2.825, 2.996], [1.998, 4.238, 0.999]]}, "structure_after_relaxing": {"cell_A": [[3.995, 0.0, 0.0], [0.0, 5.65, 0.0], [0.0, 0.0, 3.995]], "symbols": ["Ge", "Ge", "Ge", "Ge"], "positions_A": [[0.0, 0.0, 0.999], [0.0, 1.412, 2.996], [1.998, 2.825, 2.996], [1.998, 4.238, 0.999]]}}, "second_layer": {"material": "GaP0.625Sb0.375", "cell": "one special quasirandom structure of 32 atoms", "unstrained_a_by_Vegards_law_A": 5.688, "mean_strain_in_plane_percent": -0.67, "strain_along_growth_axis_percent": 0.3, "mean_tensile_stress_in_plane_GPa": -1.0, "mean_bond_lengths_A": {"Ga–P": 2.384, "Ga–Sb": 2.583}, "band_gap_eV": {"HSE06": 1.488, "HSE06 with spin–orbit coupling": 1.361}, "HSE06_valleys_above_conduction_edge_eV": {"L": [0.12, 0.12, 0.0, 0.0], "Δ": [0.08, 0.08, 0.02], "X": [0.14, 0.14, 0.07], "Γ": [0.1]}, "splitting_of_top_two_valence_bands_from_its_parents_under_this_strain_eV": 0.052, "small_cells_own_highest_level_above_the_valence_edge_eV": 0.085, "structure_before_relaxing": {"cell_A": [[7.99, 0.0, 0.0], [0.0, 11.3, 0.0], [0.0, 0.0, 8.076]], "symbols": ["Ga", "P", "Ga", "P", "Ga", "P", "Ga", "P", "Ga", "P", "Ga", "P", "Ga", "P", "Ga", "Sb", "Ga", "P", "Ga", "P", "Ga", "P", "Ga", "Sb", "Ga", "Sb", "Ga", "Sb", "Ga", "Sb", "Ga", "Sb"], "positions_A": [[0.0, 0.0, 1.01], [0.0, 1.412, 3.029], [1.998, 2.825, 3.029], [1.998, 4.238, 1.01], [0.0, 0.0, 5.048], [0.0, 1.412, 7.067], [1.998, 2.825, 7.067], [1.998, 4.238, 5.048], [0.0, 5.65, 1.01], [0.0, 7.062, 3.029], [1.998, 8.475, 3.029], [1.998, 9.888, 1.01], [0.0, 5.65, 5.048], [0.0, 7.062, 7.067], [1.998, 8.475, 7.067], [1.998, 9.888, 5.048], [3.995, 0.0, 1.01], [3.995, 1.412, 3.029], [5.993, 2.825, 3.029], [5.993, 4.238, 1.01], [3.995, 0.0, 5.048], [3.995, 1.412, 7.067], [5.993, 2.825, 7.067], [5.993, 4.238, 5.048], [3.995, 5.65, 1.01], [3.995, 7.062, 3.029], [5.993, 8.475, 3.029], [5.993, 9.888, 1.01], [3.995, 5.65, 5.048], [3.995, 7.062, 7.067], [5.993, 8.475, 7.067], [5.993, 9.888, 5.048]]}, "structure_after_relaxing": {"cell_A": [[7.99, 0.0, 0.0], [0.0, 11.3, 0.0], [0.0, 0.0, 8.068]], "symbols": ["Ga", "P", "Ga", "P", "Ga", "P", "Ga", "P", "Ga", "P", "Ga", "P", "Ga", "P", "Ga", "Sb", "Ga", "P", "Ga", "P", "Ga", "P", "Ga", "Sb", "Ga", "Sb", "Ga", "Sb", "Ga", "Sb", "Ga", "Sb"], "positions_A": [[0.119, 0.152, 1.008], [0.032, 1.489, 2.979], [1.969, 2.855, 3.012], [1.966, 4.156, 1.008], [0.006, 0.306, 5.042], [0.032, 1.489, 7.106], [1.969, 2.855, 7.073], [1.927, 4.146, 5.042], [0.027, 5.576, 1.009], [0.078, 6.981, 2.98], [1.87, 8.525, 2.862], [1.933, 9.976, 1.008], [0.15, 5.718, 5.043], [0.077, 6.981, 7.105], [1.87, 8.525, 7.222], [1.954, 9.951, 5.042], [3.839, 0.088, 1.009], [3.95, 1.484, 2.98], [6.005, 2.735, 2.881], [6.045, 4.156, 1.008], [3.989, 0.234, 5.043], [3.95, 1.484, 7.105], [6.005, 2.735, 7.204], [6.017, 4.184, 5.042], [4.004, 5.348, 1.008], [3.959, 6.995, 2.974], [6.16, 8.345, 3.025], [6.018, 9.938, 1.009], [3.803, 5.503, 5.042], [3.959, 6.995, 7.111], [6.16, 8.345, 7.06], [6.041, 9.951, 5.043]]}}, "superlattice_before_relaxing": {"cell_A": [[7.99, 0.0, 0.0], [0.0, 11.3, 0.0], [0.0, 0.0, 32.117]], "symbols": ["Ge", "Ge", "Ge", "Ge", "Ge", "Ge", "Ge", "Ge", "Ge", "Ge", "Ge", "Ge", "Ge", "Ge", "Ge", "Ge", "Ge", "Ge", "Ge", "Ge", "Ge", "Ge", "Ge", "Ge", "Ge", "Ge", "Ge", "Ge", "Ge", "Ge", "Ge", "Ge", "Ge", "Ge", "Ge", "Ge", "Ge", "Ge", "Ge", "Ge", "Ge", "Ge", "Ge", "Ge", "Ge", "Ge", "Ge", "Ge", "Ge", "Ge", "Ge", "Ge", "Ge", "Ge", "Ge", "Ge", "Ge", "Ge", "Ge", "Ge", "Ge", "Ge", "Ge", "Ge", "Ga", "P", "Ga", "P", "Ga", "P", "Ga", "P", "Ga", "P", "Ga", "P", "Ga", "P", "Ga", "Sb", "Ga", "P", "Ga", "P", "Ga", "P", "Ga", "Sb", "Ga", "Sb", "Ga", "Sb", "Ga", "Sb", "Ga", "Sb", "Ga", "P", "Ga", "P", "Ga", "P", "Ga", "P", "Ga", "P", "Ga", "P", "Ga", "P", "Ga", "Sb", "Ga", "P", "Ga", "P", "Ga", "P", "Ga", "Sb", "Ga", "Sb", "Ga", "Sb", "Ga", "Sb", "Ga", "Sb"], "positions_A": [[7.99, 0.0, 0.999], [7.99, 1.412, 2.996], [1.998, 2.825, 2.996], [1.998, 4.238, 0.999], [7.99, 0.0, 4.994], [7.99, 1.412, 6.992], [1.998, 2.825, 6.992], [1.998, 4.238, 4.994], [7.99, 0.0, 8.989], [7.99, 1.412, 10.987], [1.998, 2.825, 10.987], [1.998, 4.238, 8.989], [7.99, 0.0, 12.984], [7.99, 1.412, 14.982], [1.998, 2.825, 14.982], [1.998, 4.238, 12.984], [7.99, 5.65, 0.999], [7.99, 7.062, 2.996], [1.998, 8.475, 2.996], [1.998, 9.888, 0.999], [7.99, 5.65, 4.994], [7.99, 7.062, 6.992], [1.998, 8.475, 6.992], [1.998, 9.888, 4.994], [7.99, 5.65, 8.989], [7.99, 7.062, 10.987], [1.998, 8.475, 10.987], [1.998, 9.888, 8.989], [7.99, 5.65, 12.984], [7.99, 7.062, 14.982], [1.998, 8.475, 14.982], [1.998, 9.888, 12.984], [3.995, 0.0, 0.999], [3.995, 1.412, 2.996], [5.993, 2.825, 2.996], [5.993, 4.238, 0.999], [3.995, 0.0, 4.994], [3.995, 1.412, 6.992], [5.993, 2.825, 6.992], [5.993, 4.238, 4.994], [3.995, 0.0, 8.989], [3.995, 1.412, 10.987], [5.993, 2.825, 10.987], [5.993, 4.238, 8.989], [3.995, 0.0, 12.984], [3.995, 1.412, 14.982], [5.993, 2.825, 14.982], [5.993, 4.238, 12.984], [3.995, 5.65, 0.999], [3.995, 7.062, 2.996], [5.993, 8.475, 2.996], [5.993, 9.888, 0.999], [3.995, 5.65, 4.994], [3.995, 7.062, 6.992], [5.993, 8.475, 6.992], [5.993, 9.888, 4.994], [3.995, 5.65, 8.989], [3.995, 7.062, 10.987], [5.993, 8.475, 10.987], [5.993, 9.888, 8.989], [3.995, 5.65, 12.984], [3.995, 7.062, 14.982], [5.993, 8.475, 14.982], [5.993, 9.888, 12.984], [0.119, 0.152, 16.989], [0.032, 1.489, 18.96], [1.969, 2.855, 18.993], [1.966, 4.156, 16.989], [0.006, 0.306, 21.023], [0.032, 1.489, 23.086], [1.969, 2.855, 23.053], [1.927, 4.146, 21.023], [0.027, 5.576, 16.989], [0.078, 6.981, 18.961], [1.87, 8.525, 18.843], [1.933, 9.976, 16.989], [0.15, 5.718, 21.023], [0.077, 6.981, 23.085], [1.87, 8.525, 23.203], [1.954, 9.951, 21.023], [3.839, 0.088, 16.989], [3.95, 1.484, 18.961], [6.005, 2.735, 18.862], [6.045, 4.156, 16.989], [3.989, 0.234, 21.023], [3.95, 1.484, 23.085], [6.005, 2.735, 23.184], [6.017, 4.184, 21.023], [4.004, 5.348, 16.989], [3.959, 6.995, 18.955], [6.16, 8.345, 19.006], [6.018, 9.938, 16.989], [3.803, 5.503, 21.023], [3.959, 6.995, 23.091], [6.16, 8.345, 23.04], [6.041, 9.951, 21.023], [0.119, 0.152, 25.057], [0.032, 1.489, 27.028], [1.969, 2.855, 27.061], [1.966, 4.156, 25.057], [0.006, 0.306, 29.091], [0.032, 1.489, 31.154], [1.969, 2.855, 31.121], [1.927, 4.146, 29.091], [0.027, 5.576, 25.057], [0.078, 6.981, 27.029], [1.87, 8.525, 26.911], [1.933, 9.976, 25.057], [0.15, 5.718, 29.091], [0.077, 6.981, 31.153], [1.87, 8.525, 31.271], [1.954, 9.951, 29.091], [3.839, 0.088, 25.057], [3.95, 1.484, 27.029], [6.005, 2.735, 26.93], [6.045, 4.156, 25.057], [3.989, 0.234, 29.091], [3.95, 1.484, 31.153], [6.005, 2.735, 31.252], [6.017, 4.184, 29.091], [4.004, 5.348, 25.057], [3.959, 6.995, 27.023], [6.16, 8.345, 27.074], [6.018, 9.938, 25.057], [3.803, 5.503, 29.091], [3.959, 6.995, 31.159], [6.16, 8.345, 31.108], [6.041, 9.951, 29.091]]}, "superlattice_after_relaxing": {"cell_A": [[7.99, 0.0, 0.0], [0.0, 11.3, 0.0], [0.0, 0.0, 32.117]], "symbols": ["Ge", "Ge", "Ge", "Ge", "Ge", "Ge", "Ge", "Ge", "Ge", "Ge", "Ge", "Ge", "Ge", "Ge", "Ge", "Ge", "Ge", "Ge", "Ge", "Ge", "Ge", "Ge", "Ge", "Ge", "Ge", "Ge", "Ge", "Ge", "Ge", "Ge", "Ge", "Ge", "Ge", "Ge", "Ge", "Ge", "Ge", "Ge", "Ge", "Ge", "Ge", "Ge", "Ge", "Ge", "Ge", "Ge", "Ge", "Ge", "Ge", "Ge", "Ge", "Ge", "Ge", "Ge", "Ge", "Ge", "Ge", "Ge", "Ge", "Ge", "Ge", "Ge", "Ge", "Ge", "Ga", "P", "Ga", "P", "Ga", "P", "Ga", "P", "Ga", "P", "Ga", "P", "Ga", "P", "Ga", "Sb", "Ga", "P", "Ga", "P", "Ga", "P", "Ga", "Sb", "Ga", "Sb", "Ga", "Sb", "Ga", "Sb", "Ga", "Sb", "Ga", "P", "Ga", "P", "Ga", "P", "Ga", "P", "Ga", "P", "Ga", "P", "Ga", "P", "Ga", "Sb", "Ga", "P", "Ga", "P", "Ga", "P", "Ga", "Sb", "Ga", "Sb", "Ga", "Sb", "Ga", "Sb", "Ga", "Sb"], "positions_A": [[7.997, 0.087, 0.988], [7.988, 1.486, 3.006], [1.989, 2.885, 3.002], [1.991, 4.227, 0.97], [7.995, 0.057, 4.995], [7.994, 1.492, 6.986], [1.997, 2.91, 6.998], [2.005, 4.316, 4.992], [7.989, 0.085, 8.991], [7.984, 1.473, 11.008], [1.993, 2.88, 11.016], [1.995, 4.303, 9.015], [7.989, 0.07, 13.016], [8.012, 1.458, 15.03], [1.987, 2.889, 14.987], [2.0, 4.323, 12.994], [8.001, 5.672, 0.963], [7.989, 7.156, 2.945], [2.001, 8.57, 3.013], [1.97, 9.951, 0.996], [7.993, 5.73, 4.96], [7.995, 7.134, 6.981], [2.001, 8.552, 7.026], [2.006, 9.955, 5.024], [7.992, 5.726, 8.995], [7.986, 7.143, 10.999], [1.997, 8.554, 11.018], [1.995, 9.971, 9.019], [7.999, 5.731, 13.005], [8.002, 7.052, 15.065], [1.992, 8.518, 15.018], [2.0, 9.962, 13.029], [3.991, 0.038, 0.906], [4.004, 1.483, 2.934], [6.008, 2.899, 3.047], [6.013, 4.225, 1.017], [3.998, 0.077, 4.963], [3.995, 1.495, 6.977], [5.997, 2.906, 7.02], [5.99, 4.321, 5.029], [3.997, 0.082, 8.99], [3.999, 1.477, 11.013], [5.994, 2.899, 11.031], [5.996, 4.308, 9.025], [3.992, 0.087, 13.041], [3.968, 1.453, 15.089], [6.0, 2.845, 14.995], [5.985, 4.325, 13.026], [3.999, 5.578, 1.178], [4.002, 7.152, 3.035], [5.995, 8.584, 3.004], [6.024, 9.938, 0.968], [3.996, 5.741, 5.023], [3.993, 7.135, 7.018], [5.993, 8.544, 7.004], [5.992, 9.957, 5.016], [3.994, 5.716, 8.998], [3.997, 7.147, 10.966], [5.99, 8.564, 10.973], [5.996, 9.97, 8.983], [3.98, 5.74, 12.945], [3.971, 7.04, 14.991], [5.985, 8.415, 14.87], [5.985, 9.955, 12.978], [0.129, 0.07, 17.019], [0.035, 1.429, 18.964], [1.982, 2.799, 18.983], [1.984, 4.158, 16.991], [0.003, 0.254, 21.026], [0.03, 1.417, 23.092], [1.97, 2.779, 23.049], [1.927, 4.07, 21.024], [0.008, 5.55, 17.021], [0.083, 6.889, 19.015], [1.869, 8.427, 18.829], [1.959, 9.876, 16.975], [0.154, 5.64, 21.056], [0.074, 6.917, 23.09], [1.871, 8.456, 23.167], [1.947, 9.891, 20.99], [3.835, 0.031, 17.091], [3.949, 1.422, 19.022], [5.994, 2.672, 18.815], [6.011, 4.148, 16.953], [3.986, 0.167, 21.055], [3.95, 1.412, 23.098], [6.003, 2.664, 23.162], [6.026, 4.106, 20.993], [3.997, 5.434, 16.822], [3.955, 6.907, 18.93], [6.162, 8.233, 18.999], [6.002, 9.871, 17.016], [3.808, 5.416, 21.005], [3.963, 6.928, 23.069], [6.161, 8.286, 23.017], [6.041, 9.889, 20.991], [0.117, 0.07, 25.053], [0.036, 1.426, 27.007], [1.972, 2.795, 27.026], [1.964, 4.098, 25.035], [0.004, 0.24, 29.066], [0.015, 1.429, 31.137], [1.991, 2.795, 31.1], [1.925, 4.066, 29.063], [0.019, 5.509, 25.047], [0.077, 6.907, 27.011], [1.87, 8.448, 26.881], [1.936, 9.897, 25.027], [0.138, 5.637, 29.06], [0.041, 6.97, 31.08], [1.852, 8.462, 31.227], [1.947, 9.882, 29.046], [3.837, 0.012, 25.05], [3.948, 1.419, 26.996], [6.005, 2.662, 26.888], [6.039, 4.094, 25.027], [3.993, 0.142, 29.025], [3.979, 1.409, 31.064], [5.993, 2.695, 31.244], [6.028, 4.09, 29.054], [4.001, 5.294, 25.056], [3.956, 6.914, 27.056], [6.159, 8.265, 27.081], [6.014, 9.857, 25.056], [3.82, 5.402, 29.132], [3.982, 7.001, 31.148], [6.163, 8.408, 31.217], [6.048, 9.881, 29.094]]}, "run_times": ["r²SCAN+rVV10 relaxation of a strained layer in VASP, 2 runs (4 to 32 atoms): 65 to 2,027 s each on 16 vCPUs (Intel Xeon).", "r²SCAN and HSE06 levels of a strained layer in VASP, 2 runs (4 to 32 atoms): 246 to 3,111 s each on 16 vCPUs (AMD EPYC, Intel Xeon).", "r²SCAN levels of a strained layer, without and with spin–orbit coupling, in VASP, 2 runs (4 to 32 atoms): 62 to 835 s each on 16 vCPUs (Intel Xeon).", "r²SCAN relaxation of the superlattice in VASP, 3 runs (128 atoms): 2,481 to 6,420 s each on 60 vCPUs (AMD EPYC)."]}